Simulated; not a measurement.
{"formula": "Cr2MoO8", "space_group": "Cm", "property": "Bader charges", "method": {"name": "r²SCAN+U+rVV10 (U = 1 eV on Cr and 2.7 eV on Mo), with Bader's analysis of the density", "program": "our DFT code", "known_error": "In our tests on over 100 crystals, our DFT code's and VASP's mean charges of an element differed by 0.01 e in the median, and by about 0.3 e at most, in perchlorates, where our DFT code's match a calculation with all the electrons."}, "notes": ["Sites are numbered by element in the order of the structure's list, and are given only where an element's atoms differ by 0.05 e or more.", "A Bader charge is not an oxidation state: in a salt it's usually smaller, and in an alloy it also counts how the atoms share the space.", "Our own script averages the atoms' charges, and gives any maximum of the density on a bond between two like atoms of a non-metal or metalloid to those atoms.", "The remaining notes are on the crystal's structure and ground state.", "In our tests on oxides, the gap in r²SCAN with a U missed measured ones by 0.5 eV on average, and was about as often too wide as too narrow.", "r²SCAN+U+rVV10 can choose the wrong magnetic order, or give one to a crystal that really has none."], "values": {"mean_charges_e": {"Cr": 2.17, "Mo": 2.9, "O": -0.9}, "charges_of_unlike_sites_e": {"O1": -0.64, "O2": -0.99, "O3": -0.84, "O4": -0.99, "O5": -0.64, "O6": -1.05, "O7": -1.05, "O8": -1.05}, "mean_basin_volumes_Å3": {"Cr": 6.9, "Mo": 9.2, "O": 14.7}}, "structure": {"cell": {"a": 18.214, "b": 3.637, "c": 4.377, "beta": 91.38}, "sites": [["Cr", "2a", 0, 0, 0], ["Cr", "2a", 0.3846, 0, 0.753], ["Mo", "2a", 0.1914, 0, 0.7926], ["O", "2a", 0.0028, 0, 0.3536], ["O", "2a", 0.0897, 0, 0.8667], ["O", "2a", 0.1907, 0, 0.407], ["O", "2a", 0.294, 0, 0.8784], ["O", "2a", 0.3827, 0, 0.3996], ["O", "2a", 0.4835, 0, 0.8944], ["O", "2a", 0.6919, 0, 0.9004], ["O", "2a", 0.901, 0, 0.8605]], "relaxed_in": "r²SCAN+U+rVV10 (U = 1 eV on Cr and 2.7 eV on Mo)", "starting_structure": "a calculated one from the Alexandria database"}, "ground_state": {"method": "r²SCAN+U+rVV10", "program": "our DFT code", "energy_above_hull_meV_per_atom": 97, "magnetic_order": "antiferromagnetic"}, "notes_on_the_results": {"notes": ["The basins leave out 3% of the cell, where the density is under 0.001 electrons per bohr³."]}, "run_times": {"this_property": ["Our DFT code, r²SCAN+U+rVV10 single point with Bader charges (22 atoms, 120 k-points, spin-polarised): 66 s on 16 vCPUs (AMD EPYC)."]}}